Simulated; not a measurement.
{"formula": "CuGaHfSe3", "space_group": "Cmcm", "property": "band gap", "method": {"name": "HSE06, without phonons or spin–orbit coupling, but for the values that name the coupling", "program": "dft", "known_error": "In our tests on nine compounds of Cu with an early transition metal, HSE06 was usually too wide, by 0.3 eV on average, and in two such oxides of Ag it was within 0.25."}, "notes": ["The change that spin–orbit coupling makes to the gap is from HSE06 made self-consistent with it.", "Coordinates of k are in the reciprocal axes of the conventional cell."], "structure": {"cell": {"a": 3.813, "b": 13.727, "c": 10.059}, "sites": [["Ga", "4c", 0, 0.2505, 0.25], ["Cu", "4c", 0, 0.5354, 0.25], ["Hf", "4a", 0, 0, 0], ["Se", "4c", 0, 0.9245, 0.25], ["Se", "8f", 0, 0.3669, 0.5531]], "relaxed_in": "r²SCAN", "starting_structure": "a guess, made by putting other elements into a known structure and scaling its cell"}, "values": {"band_gap_eV": 1.17, "gap_type": "indirect", "valence_top_at": "Γ", "conduction_bottom_at": "zone-boundary point k = (0, 1, 0)", "least_direct_gap_eV": 1.28, "least_direct_gap_at": "zone-boundary point k = (0, 1, 0)", "band_gap_with_spin_orbit_eV": 1.17, "least_direct_gap_with_spin_orbit_eV": 1.21}, "ground_state": {"method": "r²SCAN", "program": "dft", "energy_above_hull_meV_per_atom": 157, "band_gap_eV": 0.8, "band_gap_with_spin_orbit_eV": 0.76, "magnetic_order": "none"}, "run_times": {"this_property": ["HSE06 single point with band energies (12 atoms, 81 k-points, bands at 6 k-points): 58 s on 16 vCPUs (AMD EPYC).", "HSE06 single point (12 atoms, 81 k-points): 3.3 min on 16 vCPUs (AMD EPYC).", "HSE06 single point (12 atoms, 20 k-points): 15 s on 16 vCPUs (AMD EPYC).", "HSE06+SOC single point (12 atoms, 20 k-points): 2.4 min on 16 vCPUs (AMD EPYC).", "Together these used 1.8 vCPU-hours."]}}